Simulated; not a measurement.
{"material": "amorphous Ta₃₆Ge₂₈Zr₂₂Hf₁₄ oxide", "family": "optical oxide films and glasses", "design": {"base": "Ta", "second": "Hf", "second_percent": 14, "third": "Ge", "third_percent": 28, "fourth": "Zr", "fourth_percent": 22}, "nominal_atomic_percent": {"Ge": 8.81, "Hf": 4.4, "O": 68.55, "Ta": 11.32, "Zr": 6.92}, "method": "One cell of this glass, which learned potentials quenched from the melt and DFT then relaxed. One cell's values scatter about the glass's. Springs kept the hot anions from pairing. So fast a quench leaves more disorder than a real glass has, and the composition may really crystallise or unmix. VASP then calculated the cells in r²SCAN+rVV10 at one k-point, without spin. A cell counts as relaxed if no force is over 0.15 eV/Å. A learned potential proposes how the ions follow a strain or a field, and directions in which it slides are pinned. That can leave one cell's modulus a fifth too high. The moduli are Voigt's averages, an upper bound. Neighbours are counted within 1.32 times the cation's usual distance to its three nearest anions, and their means are over the cations. The mean bond length averages each kind of bond's median. The formation energy is from the elements' crystals and molecules, whose runs had their own cutoff and k-meshes, with no correction. The electrons' responses are plain r²SCAN's. The spectrum is of independent electrons on a finer mesh, with the empty bands raised by HSE06's shift. Tauc's line is fitted where α is 30,000 to 200,000 per cm, and no gap is given where it ends well below the cells' lowest transitions. The index is at 633 nm, from ε∞ in a finite field, with that spectrum's dispersion.", "check_against_measurements": {"summary": "Against measurements on dense films and bulk glasses of oxides and oxynitrides, this method's mean error, and its root-mean-square error in a change, were: density 1% low and 5% (45 cases); Young's modulus 18% low and 21% (29 cases); index 1% high and 3% (34 cases); dielectric constant κ 3% low and 37% (76 cases); Tauc gap 13% low and 23% (31 cases, and 1 with no value). Over amorphous materials of all sorts, they were 1% high and 2% for 50 bond lengths, and 1% high and 13% for 53 coordination numbers. No formation energy or thermal conductivity was compared.", "properties": {"density": {"bar": "met", "least_change_taken_as_resolved": "12%"}, "Young's modulus": {"bar": "missed, with an error in a change of 21% (23% among films), against a bar of 11% and 64% for predicting no change", "least_change_taken_as_resolved": "26%"}, "refractive index": {"bar": "missed, with an error in a change of 4.1% among films, against a bar of 3.5% and 19% for predicting no change", "least_change_taken_as_resolved": "7%"}, "dielectric constant κ": {"bar": "missed, with an error in a change of 37% (45% among films), against a bar of 15% and 90% for predicting no change", "least_change_taken_as_resolved": "57%"}, "Tauc gap": {"bar": "missed, with an error in a change of 23%, against a bar of 9% and 39% for predicting no change", "least_change_taken_as_resolved": "26%"}, "mean bond length": {"bar": "missed, with an error in a change of 2.7% among films, against a bar of 2% and 22% for predicting no change", "least_change_taken_as_resolved": "4%"}, "mean coordination number": {"bar": "missed, with an error in a change of 13% (15% among films), against a bar of 10% and 69% for predicting no change", "least_change_taken_as_resolved": "17%"}}}, "atoms_in_the_cell": {"Ge": 8, "Hf": 5, "O": 70, "Ta": 12, "Zr": 7}, "density_g_per_cm3": 6.279, "youngs_modulus_gpa": 90.719, "mean_coordination": 5.344, "mean_bond_length_angstrom": 1.972, "formation_energy_ev_per_atom": -2.931, "static_dielectric_constant": 13.351, "refractive_index": 1.977, "tauc_gap_ev": 5.135, "bulk_modulus_gpa": 68.405, "shear_modulus_gpa": 35.466, "electronic_dielectric_constant": 3.783, "hse06_gap_between_levels_at_gamma_ev": 5.003, "failures": [], "structure_from_the_learned_potential": {"cubic_cell_side_angstrom": 11.341, "positions_angstrom": {"Ge": [[0.994, 0.505, 0.511], [4.741, 7.671, 6.78], [0.199, 9.467, 5.861], [6.596, 8.742, 3.492], [9.2, 10.683, 10.528], [0.24, 5.472, 3.93], [5.611, 2.092, 11.045], [8.996, 6.99, 2.917]], "Hf": [[1.307, 6.602, 7.061], [4.219, 2.321, 5.416], [3.033, 4.313, 10.004], [8.615, 6.002, 10.757], [8.768, 8.55, 8.031]], "O": [[5.254, 0.379, 10.783], [8.346, 6.016, 1.616], [5.163, 8.583, 10.942], [4.711, 5.162, 8.923], [10.066, 9.177, 6.667], [1.2, 6.257, 5.126], [2.015, 2.681, 9.222], [4.459, 10.048, 2.176], [7.42, 10.503, 10.512], [9.962, 6.139, 4.086], [6.358, 2.87, 1.034], [7.384, 9.979, 8.011], [10.522, 5.801, 11.136], [3.242, 0.809, 6.304], [8.074, 2.316, 3.079], [3.402, 6.51, 7.041], [2.661, 0.172, 0.972], [0.969, 10.978, 6.427], [3.591, 5.799, 2.507], [6.468, 10.26, 4.371], [9.62, 10.591, 0.842], [8.651, 1.249, 5.259], [8.881, 10.878, 3.376], [9.917, 3.777, 2.305], [8.735, 3.831, 0.033], [8.93, 2.778, 7.611], [0.593, 10.721, 1.933], [1.263, 7.967, 11.146], [0.338, 2.073, 0.686], [1.638, 8.571, 6.372], [4.682, 10.802, 8.348], [0.555, 10.846, 10.506], [10.804, 3.359, 9.618], [6.495, 5.949, 10.96], [9.387, 0.907, 9.843], [11.22, 1.136, 4.099], [4.326, 9.187, 6.159], [10.861, 5.033, 7.199], [0.696, 5.604, 2.231], [0.77, 2.297, 6.648], [2.232, 8.366, 2.244], [4.154, 3.186, 7.223], [6.548, 0.375, 2.009], [0.166, 3.832, 4.455], [5.197, 7.706, 3.622], [7.058, 8.965, 1.828], [3.572, 6.292, 10.891], [5.585, 6.433, 5.823], [4.365, 4.42, 5.084], [6.672, 1.144, 7.384], [8.547, 6.771, 6.96], [7.934, 7.762, 4.076], [2.629, 2.307, 4.28], [4.215, 3.033, 10.796], [11.195, 9.449, 4.164], [6.72, 4.179, 6.915], [9.974, 8.181, 2.069], [8.532, 4.875, 8.967], [6.104, 1.83, 4.854], [2.306, 10.946, 4.095], [6.8, 1.995, 9.703], [0.262, 7.627, 8.48], [5.582, 7.602, 8.321], [8.739, 3.909, 5.408], [10.027, 9.521, 9.474], [2.256, 9.522, 8.848], [8.344, 7.592, 9.705], [1.701, 4.693, 0.101], [6.358, 4.963, 3.096], [1.802, 4.994, 8.329]], "Ta": [[0.714, 9.0, 9.752], [10.271, 9.962, 2.554], [4.959, 4.846, 7.067], [8.981, 5.005, 7.096], [1.412, 1.138, 5.143], [6.336, 11.303, 8.886], [5.21, 6.921, 10.125], [7.593, 2.344, 6.3], [2.633, 10.19, 2.419], [7.265, 0.54, 3.652], [0.692, 3.4, 8.189], [4.924, 5.827, 3.783]], "Zr": [[8.777, 2.751, 9.657], [5.88, 10.133, 0.732], [9.927, 2.715, 4.062], [2.993, 10.3, 7.147], [11.11, 4.097, 0.603], [7.764, 3.918, 1.894], [2.165, 6.6, 1.175]]}}, "structure_relaxed_by_dft": {"cubic_cell_side_angstrom": 11.264, "positions_angstrom": {"Ge": [[0.91, 0.464, 0.456], [4.721, 7.674, 6.715], [0.094, 9.413, 5.942], [6.561, 8.696, 3.516], [9.291, 10.651, 10.517], [0.351, 5.426, 3.844], [5.536, 2.07, 11.055], [8.991, 6.988, 2.936]], "Hf": [[1.328, 6.501, 6.967], [4.162, 2.346, 5.363], [3.088, 4.289, 9.862], [8.511, 5.933, 10.727], [8.49, 8.479, 8.092]], "O": [[5.231, 0.35, 10.738], [8.351, 6.003, 1.638], [5.231, 8.437, 10.893], [4.846, 5.081, 8.891], [9.938, 9.194, 6.883], [1.391, 6.148, 5.023], [2.025, 2.606, 9.099], [4.462, 10.029, 2.09], [7.44, 10.439, 10.42], [10.041, 6.192, 4.084], [6.237, 2.846, 1.143], [7.208, 9.932, 7.899], [10.438, 5.818, 11.013], [3.183, 0.837, 6.231], [8.035, 2.294, 3.043], [3.419, 6.476, 7.041], [2.589, 0.009, 0.725], [0.933, 10.929, 6.372], [3.629, 5.684, 2.417], [6.343, 10.212, 4.386], [9.419, 10.741, 0.981], [8.621, 1.274, 5.241], [8.756, 10.736, 3.49], [9.859, 3.794, 2.268], [8.68, 3.811, 0.017], [8.929, 2.842, 7.524], [0.592, 10.619, 1.903], [1.299, 7.921, 11.089], [0.331, 2.06, 0.661], [1.548, 8.495, 6.398], [4.613, 10.832, 8.312], [0.133, 10.736, 10.468], [10.749, 3.343, 9.563], [6.466, 5.627, 11.1], [9.265, 0.835, 9.555], [11.116, 1.061, 3.953], [4.221, 9.178, 6.132], [10.843, 5.029, 7.099], [0.759, 5.527, 2.132], [0.733, 2.272, 6.523], [2.287, 8.255, 2.22], [4.163, 3.201, 7.183], [6.571, 0.349, 1.974], [0.229, 3.782, 4.362], [5.134, 7.687, 3.548], [7.086, 8.861, 1.858], [3.691, 6.242, 10.741], [5.545, 6.441, 5.724], [4.312, 4.421, 5.045], [6.675, 1.23, 7.397], [8.484, 6.775, 6.944], [7.902, 7.711, 4.117], [2.606, 2.311, 4.187], [4.111, 2.961, 10.784], [11.025, 9.349, 4.24], [6.739, 4.241, 6.826], [9.925, 8.192, 2.032], [8.507, 4.875, 8.898], [6.057, 1.858, 4.838], [2.286, 10.869, 3.996], [6.741, 2.038, 9.724], [0.291, 7.439, 8.47], [5.63, 7.532, 8.194], [8.713, 3.93, 5.322], [9.781, 9.131, 9.645], [2.062, 9.621, 8.851], [7.703, 7.428, 9.688], [1.711, 4.71, 11.238], [6.402, 4.96, 3.158], [1.868, 4.894, 8.188]], "Ta": [[0.599, 8.831, 9.692], [10.19, 9.951, 2.604], [4.954, 4.878, 7.005], [8.946, 5.003, 7.016], [1.396, 1.102, 5.015], [6.293, 0.032, 8.873], [5.466, 6.8, 10.056], [7.544, 2.393, 6.234], [2.635, 10.079, 2.318], [7.203, 0.542, 3.649], [0.692, 3.336, 8.094], [4.909, 5.803, 3.742]], "Zr": [[8.73, 2.73, 9.557], [5.959, 10.017, 0.696], [9.886, 2.701, 3.999], [2.928, 10.303, 7.164], [11.061, 4.116, 0.562], [7.691, 3.919, 1.886], [2.284, 6.513, 1.072]]}}, "run_times": ["melt and quench on the learned potential PET-MAD-S 1.6 (with VASP's single points, to correct its pressure), 6 runs (98 to 102 atoms): 9,352 to 10,259 s each on 4 vCPUs (AMD EPYC).", "r²SCAN+rVV10 relaxation in VASP, 6 runs (98 to 102 atoms): 836 to 3,992 s each on 16 vCPUs (AMD EPYC, Intel Xeon).", "r²SCAN response to a field in VASP, 4 runs (98 to 102 atoms): 1,774 to 3,394 s each on 16 vCPUs (AMD EPYC).", "r²SCAN+rVV10 force constants in VASP, 4 runs (98 to 102 atoms): 968 to 1,500 s each on 16 vCPUs (AMD EPYC, Intel Xeon).", "r²SCAN+rVV10 elastic constants in VASP, 6 runs (98 to 102 atoms): 1,880 to 5,103 s each on 16 vCPUs (AMD EPYC, Intel Xeon).", "HSE06 levels in VASP, 4 runs (98 to 102 atoms): 268 to 411 s each on 16 vCPUs (AMD EPYC, Intel Xeon).", "r²SCAN optical spectrum in VASP, 4 runs (98 to 102 atoms): 704 to 1,061 s each on 16 vCPUs (AMD EPYC, Intel Xeon)."]}